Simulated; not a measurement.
{"subject": "Diffusion of Ta along the Σ5 (001) twist boundary of Ir (fcc)", "series": ["Solutes and the host's own atoms diffusing along the Σ5 (001) twist boundary of Ir (fcc), in which the moving element changes", "Diffusion of Ta along grain boundaries of Ir (fcc), in which the boundary changes", "Diffusion of Ta along the Σ5 (001) twist boundary of metals, in which the host changes"], "method": "Plane-wave PAW r²SCAN, at a cutoff of 570 eV, with no spin–orbit coupling, zero-point energy, tunnelling or entropy. The periodic cell has 140 sites and one defect, 8.6 Å from its images. Its size is fixed, as are the atoms at its second boundary, 13.7 Å away. The perfect crystal's cell has 108 sites, and meshes that are about as dense. A learned potential proposed the defect's forms and the hops between them, some of several atoms at once, within about 4.5 Å of the boundary. An optimiser of ours then relaxed on r²SCAN's forces the forms that might be lowest, and the forms and saddles of the lowest routes, aiming at 0.03 eV/Å, on 5 k-points and with a Gaussian smearing of 0.25 eV. Those runs had no spin. It passed by those of the host's hops that the potential, corrected by the case's DFT results, put about 0.3 eV or more under their route's top. Hops in which atoms pass from site to site in a ring round the cell were left out. Each relaxed hop was traced from end to end, in steps that move no atom by more than about 1 Å, so a short one may have no points but its ends and its top. No frequencies were calculated. Each energy is a single point on 28 k-points, with a search for lower electronic states, extrapolated from a smearing of 0.15 eV. There the program solves a few k-points and interpolates to the rest, and the search's trials take a coarser mesh. The other methods are such single points on r²SCAN's deciding structures, on 28 k-points, scaled to their own volume of Ir: PBEsol (330 eV, lengths × 0.9959) and RPBE (330 eV, lengths × 1.011). Lengths, charges and moments are r²SCAN's. A route is a chain of hops that carries Ta on without end, at least partly along the named direction, and its migration barrier is its highest point over that defect's lowest form. A guest and its vacancy or extra atom travel together, within about half the cell's width, so routes on which they part are left out. Each activation energy counts from the lowest state in its own cell, so where the boundary binds the mover it can have a higher one than the crystal and still carry more. An activation energy adds the cost of forming that defect from the lowest state of Ta in the same cell, with the host's atoms taken from or given to the perfect crystal.", "known_errors": "In random cases without a gap, a second search, twice as hard and on another potential, changed the easiest direction's value by 0.03 eV on average (2% of the mean value), and by over 0.1 eV in 4 of 32, and the other direction's by 0.02 eV on average (1% of the mean value), and by over 0.1 eV in 3 of 32. In tests, mostly of metals' grain boundaries, a new search in a cell of about twice the area changed the easiest direction's value by 0.15 eV on average (8% of the mean value), and by over 0.1 eV in 7 of 12, and the other direction's by 0.13 eV on average (6% of the mean value), and by over 0.1 eV in 3 of 11. One ordered boundary or interface at 0 K isn't a real one, which is more disordered and has many routes.", "lab_check": "This sort missed its lab check, of activation energies in metals. Differences between guests in one metal were off by 0.41 eV, or 148% of their measured size. Differences between metals' self-diffusion were off by 0.50 eV, or 54% of their measured size. Most guests' measurements are of the triple product, which includes segregation, and were compared with the route's top over the guest in the perfect crystal. The median of three of our higher-energy boundaries stood for a polycrystal. Each was taken in its easiest direction, though a real polycrystal needs the harder ones too.", "clean_boundary": {"method": "r²SCAN", "crystal": "fcc", "sigma": 5, "disorientation_deg": 36.87, "energy_J_m2": 1.34, "excess_volume_A": 0.26, "work_of_separation_J_m2": 4.97, "roomiest_hole_radius_A": 2.02, "roomiest_hole_radius_in_the_bulk_A": 1.92, "repeat_in_coincidence_cells": 1, "found_by": "A search of 1,067 trials on interatomic potentials, ranked by the learned PET-MAD, varied the grains' slide, the boundary's number of atoms and its repeat, at the crystal's composition. r²SCAN relaxed the lowest candidates, and this is the lowest of those that ended soundly, or the simplest that ties with it."}, "in_the_perfect_crystal": [{"defect": "Ta on a site", "searched": {"PET-MAD": {"starts": 5, "forms": 1}, "r²SCAN": {"forms": 1}}, "forms": [{"form": "A", "Ta": {"neighbours_A": {"Ir": [2.72, 2.72, 2.72, 2.72, 2.72, 2.72, 2.72, 2.72, 2.72, 2.72, 2.72, 2.72]}, "next_atom_beyond_those_A": 3.84, "Voronoi_volume_A3": 14.2, "from_the_nearest_Ir_site_A": 0.0, "Bader_charge_e": 1.77}, "over_the_lowest_form_eV": {"r²SCAN": 0.0}}], "lowest_form_over_the_lowest_state_of_Ta_here_eV": {"r²SCAN": 0.0, "PBEsol": 0.0, "RPBE": 0.0}}, {"defect": "Ta in place of Ir, with one Ir vacancy", "searched": {"PET-MAD": {"starts": 20, "forms": 5, "paths": 15}, "r²SCAN": {"forms": 3, "paths": 2, "further_tops_looked_at": 2}}, "forms": [{"form": "A", "Ta": {"neighbours_A": {"Ir": [2.7, 2.7, 2.7, 2.7, 2.72, 2.72, 2.73, 2.74, 2.74, 2.74, 2.74, 2.78]}, "next_atom_beyond_those_A": 3.81, "Voronoi_volume_A3": 14.3, "from_the_nearest_Ir_site_A": 0.05, "Bader_charge_e": 1.78}, "emptiest_Ir_site_before_it_was_emptied": {"neighbours_A": {"Ir": [2.72, 2.72, 2.72, 2.72, 2.72, 2.72, 2.72, 2.72, 2.72, 2.72, 2.72, 2.72]}, "next_atom_beyond_those_A": 3.84, "Voronoi_volume_A3": 14.2}, "nearest_atom_to_that_site_now_A": 2.66, "Ta_to_that_A": 5.39, "over_the_lowest_form_eV": {"r²SCAN": 0.0}}, {"form": "B", "Ta": {"neighbours_A": {"Ir": [2.71, 2.71, 2.71, 2.72, 2.72, 2.72, 2.72, 2.72, 2.72, 2.72, 2.74, 2.74]}, "next_atom_beyond_those_A": 3.84, "Voronoi_volume_A3": 14.2, "from_the_nearest_Ir_site_A": 0.0, "Bader_charge_e": 1.76}, "emptiest_Ir_site_before_it_was_emptied": {"neighbours_A": {"Ir": [2.72, 2.72, 2.72, 2.72, 2.72, 2.72, 2.72, 2.72, 2.72, 2.72, 2.72, 2.72]}, "next_atom_beyond_those_A": 3.84, "Voronoi_volume_A3": 14.2}, "nearest_atom_to_that_site_now_A": 2.67, "Ta_to_that_A": 4.71, "over_the_lowest_form_eV": {"r²SCAN": 0.24}}, {"form": "C", "Ta": {"neighbours_A": {"Ir": [2.67, 2.67, 2.67, 2.67, 2.71, 2.71, 2.76, 2.76, 2.76, 2.76, 2.78]}, "next_atom_beyond_those_A": 3.74, "Voronoi_volume_A3": 15.4, "from_the_nearest_Ir_site_A": 0.09, "Bader_charge_e": 1.77}, "emptiest_Ir_site_before_it_was_emptied": {"neighbours_A": {"Ir": [2.72, 2.72, 2.72, 2.72, 2.72, 2.72, 2.72, 2.72, 2.72, 2.72, 2.72, 2.72]}, "next_atom_beyond_those_A": 3.84, "Voronoi_volume_A3": 14.2}, "nearest_atom_to_that_site_now_A": 2.63, "Ta_to_that_A": 2.63, "over_the_lowest_form_eV": {"r²SCAN": 0.24}}], "lowest_form_over_the_lowest_state_of_Ta_here_eV": {"r²SCAN": 1.54, "PBEsol": 1.79, "RPBE": 1.46}, "main_hops": [{"hop": 1, "between_forms": ["C", "C"], "atoms_that_move_A": [["Ta", 2.54]], "Ta_at_the_top": {"neighbours_A": {"Ir": [2.49, 2.49, 2.49, 2.49, 2.95, 2.95, 2.95, 2.95]}, "next_atom_beyond_those_A": 3.58, "Voronoi_volume_A3": 17.9, "Bader_charge_e": 1.77}, "top_over_its_two_ends_eV": {"r²SCAN": [2.39, 2.39]}, "top_over_the_lowest_form_eV": {"r²SCAN": 2.62}}, {"hop": 2, "between_forms": ["C", "B"], "atoms_that_move_A": [["Ir", 2.66]], "Ir_at_the_top": {"neighbours_A": {"Ir": [2.49, 2.49, 2.49, 2.5, 2.86, 2.91, 2.91, 2.96]}, "next_atom_beyond_those_A": 3.53, "Voronoi_volume_A3": 17.8, "Bader_charge_e": 0.06}, "top_over_its_two_ends_eV": {"r²SCAN": [2.6, 2.6]}, "top_over_the_lowest_form_eV": {"r²SCAN": 2.84}}], "lowest_route_in_any_direction": {"hops_in_a_repeat": 7, "repeat_A": 2.72, "highest_hop": 2, "migration_barrier_eV": {"r²SCAN": 2.84, "PBEsol": 2.95, "RPBE": 2.65}}}, {"defect": "Ta as an interstitial, or on a site beside an interstitial Ir atom", "not_calculated": "The learned potential put this defect's forms, and any routes that it found, over 1 eV above another's."}], "at_the_boundary": [{"defect": "Ta on a site", "searched": {"PET-MAD": {"starts": 36, "forms": 20}, "r²SCAN": {"forms": 10}}, "forms": [{"form": "A", "Ta": {"height_A": 2.92, "neighbours_A": {"Ir": [2.65, 2.66, 2.66, 2.68, 2.71, 2.72, 2.75, 2.76, 2.76, 2.79, 2.8, 2.81]}, "next_atom_beyond_those_A": 3.78, "Voronoi_volume_A3": 14.4, "from_the_nearest_Ir_site_A": 0.08, "Bader_charge_e": 1.78}, "over_the_lowest_form_eV": {"r²SCAN": 0.0}}, {"form": "B", "Ta": {"height_A": 2.92, "neighbours_A": {"Ir": [2.65, 2.66, 2.66, 2.68, 2.71, 2.72, 2.75, 2.76, 2.77, 2.79, 2.8, 2.81]}, "next_atom_beyond_those_A": 3.78, "Voronoi_volume_A3": 14.4, "from_the_nearest_Ir_site_A": 0.09, "Bader_charge_e": 1.78}, "over_the_lowest_form_eV": {"r²SCAN": 0.06}}], "lowest_form_over_the_lowest_state_of_Ta_here_eV": {"r²SCAN": 0.0, "PBEsol": 0.0, "RPBE": 0.0}}, {"defect": "Ta in place of Ir, with one Ir vacancy", "searched": {"PET-MAD": {"starts": 292, "forms": 347, "paths": 711}, "r²SCAN": {"forms": 43, "paths": 27, "further_tops_looked_at": 20}}, "forms": [{"form": "A", "Ta": {"height_A": 2.91, "neighbours_A": {"Ir": [2.64, 2.66, 2.68, 2.71, 2.71, 2.73, 2.75, 2.76, 2.76, 2.78, 2.81, 2.81]}, "next_atom_beyond_those_A": 3.77, "Voronoi_volume_A3": 14.4, "from_the_nearest_Ir_site_A": 0.1, "Bader_charge_e": 1.78}, "emptiest_Ir_site_before_it_was_emptied": {"height_A": 3.04, "neighbours_A": {"Ir": [2.67, 2.67, 2.67, 2.67, 2.71, 2.71, 2.71, 2.71, 2.72, 2.72, 2.72, 2.73]}, "next_atom_beyond_those_A": 3.83, "Voronoi_volume_A3": 13.9}, "nearest_atom_to_that_site_now_A": 2.57, "Ta_to_that_A": 3.89, "over_the_lowest_form_eV": {"r²SCAN": 0.0}}, {"form": "B", "Ta": {"height_A": 2.91, "neighbours_A": {"Ir": [2.64, 2.66, 2.68, 2.71, 2.71, 2.73, 2.75, 2.76, 2.77, 2.79, 2.81, 2.81]}, "next_atom_beyond_those_A": 3.77, "Voronoi_volume_A3": 14.4, "from_the_nearest_Ir_site_A": 0.1, "Bader_charge_e": 1.78}, "emptiest_Ir_site_before_it_was_emptied": {"height_A": 3.03, "neighbours_A": {"Ir": [2.67, 2.67, 2.67, 2.67, 2.71, 2.71, 2.71, 2.71, 2.73, 2.73, 2.73, 2.73]}, "next_atom_beyond_those_A": 3.82, "Voronoi_volume_A3": 13.9}, "nearest_atom_to_that_site_now_A": 2.56, "Ta_to_that_A": 3.89, "over_the_lowest_form_eV": {"r²SCAN": 0.0}}, {"form": "C", "Ta": {"height_A": 1.11, "neighbours_A": {"Ir": [2.5, 2.63, 2.68, 2.68, 2.72, 2.73, 2.77, 2.77, 2.77]}, "next_atom_beyond_those_A": 3.27, "Voronoi_volume_A3": 16.6, "from_the_nearest_Ir_site_A": 0.13, "Bader_charge_e": 1.75}, "emptiest_Ir_site_before_it_was_emptied": {"height_A": 1.17, "neighbours_A": {"Ir": [2.5, 2.66, 2.66, 2.67, 2.67, 2.69, 2.69, 2.74, 2.75, 2.79]}, "next_atom_beyond_those_A": 3.48, "Voronoi_volume_A3": 15.0}, "nearest_atom_to_that_site_now_A": 2.4, "Ta_to_that_A": 2.64, "over_the_lowest_form_eV": {"r²SCAN": 0.76}}, {"form": "D", "Ta": {"height_A": 1.11, "neighbours_A": {"Ir": [2.5, 2.63, 2.68, 2.68, 2.72, 2.73, 2.77, 2.77, 2.78]}, "next_atom_beyond_those_A": 3.27, "Voronoi_volume_A3": 16.6, "from_the_nearest_Ir_site_A": 0.13, "Bader_charge_e": 1.75}, "emptiest_Ir_site_before_it_was_emptied": {"height_A": 1.17, "neighbours_A": {"Ir": [2.5, 2.66, 2.66, 2.67, 2.67, 2.69, 2.69, 2.74, 2.75, 2.78]}, "next_atom_beyond_those_A": 3.48, "Voronoi_volume_A3": 15.0}, "nearest_atom_to_that_site_now_A": 2.4, "Ta_to_that_A": 2.64, "over_the_lowest_form_eV": {"r²SCAN": 0.76}}, {"form": "E", "Ta": {"height_A": 1.11, "neighbours_A": {"Ir": [2.5, 2.62, 2.68, 2.68, 2.73, 2.73, 2.77, 2.77, 2.78]}, "next_atom_beyond_those_A": 3.26, "Voronoi_volume_A3": 16.6, "from_the_nearest_Ir_site_A": 0.14, "Bader_charge_e": 1.75}, "emptiest_Ir_site_before_it_was_emptied": {"height_A": 1.17, "neighbours_A": {"Ir": [2.5, 2.66, 2.66, 2.67, 2.67, 2.69, 2.69, 2.74, 2.75, 2.79]}, "next_atom_beyond_those_A": 3.49, "Voronoi_volume_A3": 15.0}, "nearest_atom_to_that_site_now_A": 2.4, "Ta_to_that_A": 2.64, "over_the_lowest_form_eV": {"r²SCAN": 0.77}}, {"form": "F", "Ta": {"height_A": 1.11, "neighbours_A": {"Ir": [2.5, 2.63, 2.67, 2.68, 2.72, 2.73, 2.77, 2.77, 2.78]}, "next_atom_beyond_those_A": 3.28, "Voronoi_volume_A3": 16.6, "from_the_nearest_Ir_site_A": 0.13, "Bader_charge_e": 1.75}, "emptiest_Ir_site_before_it_was_emptied": {"height_A": 1.17, "neighbours_A": {"Ir": [2.51, 2.66, 2.66, 2.67, 2.67, 2.69, 2.69, 2.74, 2.75, 2.78]}, "next_atom_beyond_those_A": 3.48, "Voronoi_volume_A3": 15.0}, "nearest_atom_to_that_site_now_A": 2.41, "Ta_to_that_A": 2.64, "over_the_lowest_form_eV": {"r²SCAN": 0.79}}, {"form": "G", "Ta": {"height_A": 1.1, "neighbours_A": {"Ir": [2.49, 2.68, 2.68, 2.69, 2.69, 2.7, 2.72, 2.72, 2.74, 2.76]}, "next_atom_beyond_those_A": 3.76, "Voronoi_volume_A3": 15.2, "from_the_nearest_Ir_site_A": 0.07, "Bader_charge_e": 1.72}, "emptiest_Ir_site_before_it_was_emptied": {"height_A": 1.17, "neighbours_A": {"Ir": [2.51, 2.66, 2.66, 2.67, 2.67, 2.69, 2.69, 2.73, 2.75, 2.79]}, "next_atom_beyond_those_A": 3.49, "Voronoi_volume_A3": 15.0}, "nearest_atom_to_that_site_now_A": 2.37, "Ta_to_that_A": 3.44, "over_the_lowest_form_eV": {"r²SCAN": 0.97}}, {"form": "H", "Ta": {"height_A": 1.1, "neighbours_A": {"Ir": [2.5, 2.65, 2.68, 2.69, 2.69, 2.69, 2.71, 2.71, 2.72, 2.77]}, "next_atom_beyond_those_A": 3.75, "Voronoi_volume_A3": 15.1, "from_the_nearest_Ir_site_A": 0.16, "Bader_charge_e": 1.73}, "emptiest_Ir_site_before_it_was_emptied": {"height_A": 1.17, "neighbours_A": {"Ir": [2.5, 2.66, 2.66, 2.67, 2.67, 2.69, 2.69, 2.73, 2.75, 2.79]}, "next_atom_beyond_those_A": 3.48, "Voronoi_volume_A3": 15.0}, "nearest_atom_to_that_site_now_A": 1.62, "Ta_to_that_A": 3.52, "host_atoms_well_off_their_sites": 2, "over_the_lowest_form_eV": {"r²SCAN": 1.02}}, {"form": "I", "Ta": {"height_A": 1.09, "neighbours_A": {"Ir": [2.55, 2.68, 2.68, 2.7, 2.7, 2.7, 2.71, 2.74, 2.74, 2.75, 2.82]}, "next_atom_beyond_those_A": 3.76, "Voronoi_volume_A3": 14.7, "from_the_nearest_Ir_site_A": 0.12, "Bader_charge_e": 1.74}, "emptiest_Ir_site_before_it_was_emptied": {"height_A": 1.17, "neighbours_A": {"Ir": [2.5, 2.66, 2.66, 2.67, 2.67, 2.69, 2.69, 2.73, 2.76, 2.79]}, "next_atom_beyond_those_A": 3.48, "Voronoi_volume_A3": 15.0}, "nearest_atom_to_that_site_now_A": 1.63, "Ta_to_that_A": 3.76, "host_atoms_well_off_their_sites": 1, "over_the_lowest_form_eV": {"r²SCAN": 1.09}}], "lowest_form_over_the_lowest_state_of_Ta_here_eV": {"r²SCAN": 1.12, "PBEsol": 1.38, "RPBE": 1.09}, "main_hops": [{"hop": 1, "between_forms": ["C", "D"], "atoms_that_move_A": [["Ta", 2.54]], "Ta_at_the_top": {"height_A": 0.9, "neighbours_A": {"Ir": [2.49, 2.49, 2.57, 2.58, 2.95, 2.96, 2.96, 2.97]}, "next_atom_beyond_those_A": 3.49, "Voronoi_volume_A3": 18.2, "Bader_charge_e": 1.77}, "top_over_its_two_ends_eV": {"r²SCAN": [0.75, 0.74]}, "top_over_the_lowest_form_eV": {"r²SCAN": 1.5}}, {"hop": 2, "between_forms": ["E", "F"], "atoms_that_move_A": [["Ta", 2.54]], "Ta_at_the_top": {"height_A": 0.9, "neighbours_A": {"Ir": [2.49, 2.49, 2.57, 2.57, 2.94, 2.96, 2.97, 2.97]}, "next_atom_beyond_those_A": 3.49, "Voronoi_volume_A3": 18.2, "Bader_charge_e": 1.77}, "top_over_its_two_ends_eV": {"r²SCAN": [0.75, 0.73]}, "top_over_the_lowest_form_eV": {"r²SCAN": 1.52}}, {"hop": 3, "between_forms": ["one that isn't listed", "C"], "atoms_that_move_A": [["Ir", 2.18], ["Ir", 1.21]], "Ir_at_the_top": {"height_A": 0.05, "neighbours_A": {"Ir": [2.62, 2.62, 2.75, 2.94, 3.04, 3.05, 3.18], "Ta": [2.67]}, "next_atom_beyond_those_A": 3.32, "Voronoi_volume_A3": 19.0, "Bader_charge_e": -0.17}, "top_over_the_lowest_form_eV": {"r²SCAN": 1.6}}, {"hop": 4, "between_forms": ["one that isn't listed", "E"], "atoms_that_move_A": [["Ir", 2.26]], "Ir_at_the_top": {"height_A": 0.05, "neighbours_A": {"Ir": [2.62, 2.62, 2.76, 2.95, 3.03, 3.05, 3.19], "Ta": [2.67]}, "next_atom_beyond_those_A": 3.32, "Voronoi_volume_A3": 19.0, "Bader_charge_e": -0.17}, "top_over_the_lowest_form_eV": {"r²SCAN": 1.6}}, {"hop": 5, "between_forms": ["one that isn't listed", "D"], "atoms_that_move_A": [["Ir", 2.26]], "Ir_at_the_top": {"height_A": 0.04, "neighbours_A": {"Ir": [2.61, 2.62, 2.75, 2.97, 3.05, 3.06, 3.19], "Ta": [2.67]}, "next_atom_beyond_those_A": 3.32, "Voronoi_volume_A3": 19.1, "Bader_charge_e": -0.17}, "top_over_the_lowest_form_eV": {"r²SCAN": 1.61}}, {"hop": 6, "between_forms": ["one that isn't listed", "one that isn't listed"], "atoms_that_move_A": [["Ir", 1.56]], "Ir_at_the_top": {"height_A": 0.95, "neighbours_A": {"Ir": [2.54, 2.56, 2.56, 2.61, 2.7, 2.71, 2.79]}, "next_atom_beyond_those_A": 3.12, "Voronoi_volume_A3": 16.6, "Bader_charge_e": 0.0}, "top_over_the_lowest_form_eV": {"r²SCAN": 1.61}}, {"hop": 7, "between_forms": ["G", "F"], "atoms_that_move_A": [["Ir", 2.27]], "Ir_at_the_top": {"height_A": 0.05, "neighbours_A": {"Ir": [2.61, 2.62, 2.75, 2.95, 3.06, 3.07, 3.19], "Ta": [2.67]}, "next_atom_beyond_those_A": 3.32, "Voronoi_volume_A3": 19.1, "Bader_charge_e": -0.17}, "top_over_its_two_ends_eV": {"r²SCAN": [0.66, 0.84]}, "top_over_the_lowest_form_eV": {"r²SCAN": 1.63}}, {"hop": 8, "between_forms": ["one that isn't listed", "one that isn't listed"], "atoms_that_move_A": [["Ir", 1.56]], "Ir_at_the_top": {"height_A": 0.95, "neighbours_A": {"Ir": [2.54, 2.55, 2.56, 2.61, 2.7, 2.72, 2.78]}, "next_atom_beyond_those_A": 3.15, "Voronoi_volume_A3": 16.6, "Bader_charge_e": -0.0}, "top_over_the_lowest_form_eV": {"r²SCAN": 1.64}}, {"hop": 9, "between_forms": ["one that isn't listed", "one that isn't listed"], "atoms_that_move_A": [["Ir", 1.56]], "Ir_at_the_top": {"height_A": 0.95, "neighbours_A": {"Ir": [2.54, 2.56, 2.56, 2.61, 2.7, 2.71, 2.8]}, "next_atom_beyond_those_A": 3.14, "Voronoi_volume_A3": 16.6, "Bader_charge_e": -0.0}, "top_over_the_lowest_form_eV": {"r²SCAN": 1.64}}, {"hop": 10, "between_forms": ["H", "I"], "atoms_that_move_A": [["Ir", 1.56]], "Ir_at_the_top": {"height_A": 0.95, "neighbours_A": {"Ir": [2.54, 2.56, 2.56, 2.61, 2.71, 2.72, 2.79]}, "next_atom_beyond_those_A": 3.13, "Voronoi_volume_A3": 16.6, "Bader_charge_e": 0.0}, "top_over_its_two_ends_eV": {"r²SCAN": [0.63, 0.56]}, "top_over_the_lowest_form_eV": {"r²SCAN": 1.65}}], "lowest_route_along_[310]": {"hops_in_a_repeat": 18, "repeat_A": {"[310]": 6.08, "[-130]": 0.0}, "highest_hop": 10, "migration_barrier_eV": {"r²SCAN": 1.65, "PBEsol": 1.48, "RPBE": 1.44}}, "lowest_route_along_[-130]": {"hops_in_a_repeat": 16, "repeat_A": {"[310]": 0.0, "[-130]": 6.08}, "highest_hop": 9, "migration_barrier_eV": {"r²SCAN": 1.64, "PBEsol": 1.48, "RPBE": 1.44}}}, {"defect": "Ta as an interstitial, or on a site beside an interstitial Ir atom", "not_calculated": "The learned potential put this defect's forms, and any routes that it found, over 1 eV above another's."}], "result": {"in the perfect crystal": {"carried_in_r²SCAN_by": "Ta in place of Ir, with one Ir vacancy", "activation_energy_eV": {"r²SCAN": 4.38, "PBEsol": 4.73, "RPBE": 4.11}}, "along [310]": {"carried_in_r²SCAN_by": "Ta in place of Ir, with one Ir vacancy", "activation_energy_eV": {"r²SCAN": 2.77, "PBEsol": 2.87, "RPBE": 2.53}}, "along [-130]": {"carried_in_r²SCAN_by": "Ta in place of Ir, with one Ir vacancy", "activation_energy_eV": {"r²SCAN": 2.77, "PBEsol": 2.86, "RPBE": 2.53}}, "segregation_energy_eV_negative_if_bound": {"r²SCAN": -0.24, "PBEsol": -0.24, "RPBE": -0.23}, "easiest_top_over_the_lowest_state_in_the_perfect_crystal_eV": {"r²SCAN": 2.53, "PBEsol": 2.62, "RPBE": 2.3}, "easiest_direction_less_the_perfect_crystal_eV": {"r²SCAN": -1.61, "PBEsol": -1.87, "RPBE": -1.58}, "agreement": "The methods agree on the sign. In r²SCAN, PBEsol and RPBE the activation energy is lower along the boundary. They span 0.29 eV, or 16% of the largest.", "with_the_segregation_energy_counted": {"about": "That difference plus the segregation energy is the change in the activation energy of the flux of Ta, while it's dilute and in equilibrium with the perfect crystal. A strongly bound one soon fills its sites, and then gains less.", "easiest_direction_less_the_perfect_crystal_eV": {"r²SCAN": -1.85, "PBEsol": -2.11, "RPBE": -1.81}, "agreement": "The methods agree on the sign. In r²SCAN, PBEsol and RPBE that flux has a lower activation energy along the boundary. They span 0.30 eV, or 14% of the largest."}, "log10_rates": {"about": "The common logarithm of (kT/h) exp(−E/kT), per second, with that activation energy as E. The prefactor is assumed, and entropies and correlation are left out, so it may be off by a few powers of ten.", "at_100_C": {"easiest direction": {"r²SCAN": -24.5, "PBEsol": -25.7, "RPBE": -21.3, "spread": 4.4}, "perfect crystal": {"r²SCAN": -46.3, "PBEsol": -51.0, "RPBE": -42.6, "spread": 8.4}}, "at_400_C": {"easiest direction": {"r²SCAN": -7.6, "PBEsol": -8.3, "RPBE": -5.8, "spread": 2.5}, "perfect crystal": {"r²SCAN": -19.6, "PBEsol": -22.3, "RPBE": -17.6, "spread": 4.7}}}}, "structures": {"of": "Ta in place of Ir, with one Ir vacancy, at the boundary, relaxed in r²SCAN", "cell_A": [[6.0794, 6.0794, 0.0], [-6.0794, 6.0794, 0.0], [-1.2228, -2.4329, 27.4378]], "boundary_at_z_A": 13.72, "symbols": "Ir Ir Ir Ir Ir Ir Ir Ir Ir Ir Ir Ir Ir Ir Ir Ir Ir Ir Ir Ir Ir Ir Ir Ir Ir Ir Ir Ir Ir Ir Ir Ir Ir Ir Ir Ir Ir Ir Ir Ir Ir Ir Ir Ir Ir Ir Ir Ir Ir Ir Ir Ir Ir Ir Ir Ir Ir Ir Ir Ir Ir Ir Ir Ir Ir Ir Ir Ir Ir Ir Ir Ir Ir Ir Ir Ir Ir Ir Ir Ir Ir Ir Ir Ir Ir Ir Ir Ir Ir Ir Ir Ir Ir Ir Ir Ir Ir Ir Ir Ir Ir Ir Ir Ir Ir Ir Ir Ir Ir Ir Ir Ir Ir Ir Ir Ir Ir Ir Ir Ir Ir Ir Ir Ir Ir Ir Ir Ir Ir Ir Ir Ir Ir Ir Ir Ir Ir Ir Ta", "lowest_form_A": [[-0.0, 0.0, 0.86], [2.44, 1.23, 1.17], [3.64, 4.85, 1.17], [4.85, 2.44, 1.17], [1.23, 3.64, 1.17], [4.26, -0.62, 26.27], [-0.62, 1.84, 26.27], [0.59, -1.84, 26.27], [3.05, 3.05, 26.27], [1.82, 0.61, 26.57], [-0.0, 6.08, 0.86], [2.44, 7.31, 1.17], [3.64, 10.93, 1.17], [4.85, 8.52, 1.17], [1.23, 9.71, 1.17], [4.26, 5.46, 26.27], [-0.62, 7.92, 26.27], [0.59, 4.24, 26.27], [3.05, 9.13, 26.27], [1.82, 6.69, 26.57], [0.61, 1.81, 3.0], [5.48, 4.27, 3.01], [1.82, 5.47, 3.01], [4.27, 0.61, 3.0], [3.04, 3.04, 3.04], [1.21, 3.64, 4.95], [2.44, 1.2, 4.95], [3.65, 4.87, 4.95], [4.88, 2.43, 4.95], [0.01, -0.0, 4.95], [5.47, 4.25, 6.87], [0.63, 1.82, 6.88], [3.05, 3.04, 6.87], [1.83, 5.45, 6.87], [4.27, 0.62, 6.87], [0.02, -0.0, 8.8], [1.22, 3.64, 8.8], [4.89, 2.43, 8.8], [3.66, 4.87, 8.8], [2.45, 1.2, 8.8], [3.06, 3.04, 10.71], [1.84, -0.61, 10.74], [5.49, 4.26, 10.74], [0.63, 1.81, 10.74], [4.29, 0.6, 10.74], [4.87, 2.46, 12.61], [2.48, 1.22, 12.55], [3.65, 4.84, 12.56], [1.25, 3.62, 12.61], [0.02, -0.0, 12.84], [3.04, 3.04, 14.62], [1.76, 0.64, 14.88], [0.58, 4.35, 14.95], [-0.63, 1.81, 14.9], [4.36, -0.58, 14.94], [4.85, 3.66, 16.71], [1.23, 2.44, 16.71], [3.62, 1.23, 16.72], [-0.02, -0.0, 16.77], [3.02, 3.04, 18.66], [4.25, -0.59, 18.63], [0.57, 4.27, 18.62], [-0.63, 1.84, 18.66], [1.83, 0.61, 18.66], [4.83, 3.64, 20.57], [2.43, -1.21, 20.56], [3.64, 1.23, 20.57], [1.18, 2.45, 20.58], [-0.01, -0.01, 20.58], [3.02, 3.04, 22.5], [-0.63, 1.81, 22.49], [0.62, -1.82, 22.49], [4.24, -0.59, 22.49], [1.81, 0.62, 22.49], [4.86, 3.65, 24.39], [2.42, -1.2, 24.44], [3.63, 1.22, 24.44], [1.21, 2.42, 24.44], [0.0, 0.0, 24.44], [0.61, 7.89, 3.01], [5.48, 10.34, 3.01], [1.82, 11.55, 3.01], [4.27, 6.68, 3.01], [3.04, 9.12, 3.04], [1.21, 9.72, 4.95], [2.44, 7.28, 4.95], [3.65, 10.95, 4.95], [4.88, 8.51, 4.95], [0.01, 6.08, 4.95], [5.47, 10.34, 6.87], [0.63, 7.9, 6.87], [3.05, 9.12, 6.88], [1.83, 11.53, 6.88], [4.27, 6.7, 6.88], [0.01, 6.08, 8.8], [1.22, 9.72, 8.8], [4.89, 8.51, 8.8], [3.66, 10.95, 8.8], [2.44, 7.28, 8.8], [3.07, 9.11, 10.71], [1.82, 5.46, 10.74], [5.49, 10.35, 10.75], [0.63, 7.89, 10.74], [4.28, 6.68, 10.73], [4.87, 8.51, 12.56], [2.47, 7.3, 12.6], [3.65, 10.92, 12.61], [1.26, 9.71, 12.56], [0.04, 6.08, 12.85], [3.04, 9.1, 14.63], [1.7, 6.66, 14.93], [0.52, 10.36, 14.85], [-0.61, 7.8, 14.95], [4.24, 5.5, 14.89], [4.84, 9.73, 16.72], [1.18, 8.48, 16.72], [3.58, 7.32, 16.72], [2.4, 4.88, 16.73], [3.02, 9.14, 18.65], [4.22, 5.47, 18.66], [0.61, 10.33, 18.66], [-0.62, 7.89, 18.62], [1.79, 6.68, 18.64], [4.84, 9.74, 20.56], [2.41, 4.87, 20.57], [3.64, 7.29, 20.58], [1.2, 8.5, 20.57], [-0.0, 6.08, 20.57], [3.02, 9.12, 22.49], [-0.62, 7.9, 22.5], [0.6, 4.25, 22.5], [4.25, 5.48, 22.49], [1.81, 6.68, 22.5], [4.85, 9.73, 24.4], [2.42, 4.88, 24.44], [3.62, 7.29, 24.44], [1.21, 8.5, 24.43], [0.0, 6.08, 24.44], [2.4, -1.26, 16.63]], "top_of_the_easiest_route_A": [[-0.0, 0.0, 0.86], [2.44, 1.23, 1.17], [3.64, 4.85, 1.17], [4.85, 2.44, 1.17], [1.23, 3.64, 1.17], [4.26, -0.62, 26.27], [-0.62, 1.84, 26.27], [0.59, -1.84, 26.27], [3.05, 3.05, 26.27], [1.82, 0.61, 26.57], [-0.0, 6.08, 0.86], [2.44, 7.31, 1.17], [3.64, 10.93, 1.17], [4.85, 8.52, 1.17], [1.23, 9.71, 1.17], [4.26, 5.46, 26.27], [-0.62, 7.92, 26.27], [0.59, 4.24, 26.27], [3.05, 9.13, 26.27], [1.82, 6.69, 26.57], [0.6, 1.83, 3.0], [5.46, 4.29, 3.0], [1.8, 5.5, 3.01], [4.26, 0.63, 3.0], [3.03, 3.06, 3.05], [1.18, 3.69, 4.95], [2.41, 1.25, 4.95], [3.62, 4.92, 4.95], [4.85, 2.48, 4.95], [-0.03, 0.04, 4.95], [5.43, 4.33, 6.88], [0.59, 1.88, 6.86], [3.01, 3.1, 6.87], [1.77, 5.53, 6.88], [4.23, 0.68, 6.87], [-0.05, 0.08, 8.79], [1.15, 3.73, 8.79], [4.82, 2.51, 8.82], [3.61, 4.95, 8.8], [2.4, 1.29, 8.82], [2.96, 3.17, 10.67], [1.79, -0.49, 10.74], [5.41, 4.38, 10.75], [0.53, 1.91, 10.66], [4.2, 0.74, 10.82], [4.63, 2.74, 12.66], [1.94, 2.0, 12.77], [2.53, 4.64, 12.97], [0.01, 0.12, 12.71], [3.13, 2.88, 14.86], [1.9, 0.43, 14.78], [0.63, 4.1, 14.7], [4.36, -0.71, 14.88], [4.92, 3.56, 16.73], [1.27, 2.32, 16.7], [3.71, 1.09, 16.74], [2.49, -1.34, 16.7], [0.05, -0.1, 16.72], [3.1, 2.97, 18.66], [4.29, -0.69, 18.66], [0.65, 4.15, 18.63], [-0.57, 1.75, 18.64], [1.88, 0.53, 18.64], [4.89, 3.59, 20.56], [2.47, -1.28, 20.58], [3.68, 1.15, 20.57], [1.24, 2.36, 20.56], [0.03, -0.07, 20.56], [3.05, 2.99, 22.49], [-0.59, 1.77, 22.5], [0.64, -1.87, 22.49], [4.28, -0.64, 22.49], [1.85, 0.56, 22.5], [4.87, 3.62, 24.4], [2.44, -1.23, 24.44], [3.65, 1.19, 24.44], [1.23, 2.4, 24.44], [0.02, -0.02, 24.44], [0.59, 7.92, 3.0], [5.46, 10.37, 3.0], [1.8, 11.57, 3.0], [4.25, 6.71, 3.01], [3.03, 9.14, 3.04], [1.18, 9.77, 4.94], [2.41, 7.33, 4.95], [3.62, 11.0, 4.94], [4.85, 8.56, 4.95], [-0.02, 6.13, 4.94], [5.42, 10.39, 6.87], [0.57, 7.98, 6.88], [2.99, 9.18, 6.88], [1.81, 11.6, 6.88], [4.21, 6.76, 6.86], [-0.06, 6.18, 8.81], [1.16, 9.81, 8.8], [4.81, 8.6, 8.78], [3.61, 11.06, 8.8], [2.39, 7.37, 8.79], [2.98, 9.22, 10.68], [1.76, 5.56, 10.66], [5.42, 10.45, 10.72], [0.52, 7.98, 10.77], [4.24, 6.76, 10.72], [4.83, 8.63, 12.53], [2.43, 7.38, 12.5], [3.58, 11.0, 12.57], [1.18, 9.81, 12.51], [0.09, 6.04, 12.79], [3.08, 9.02, 14.64], [1.88, 6.57, 14.82], [0.61, 10.25, 14.88], [-0.56, 7.77, 14.86], [4.34, 5.35, 14.77], [4.93, 9.62, 16.68], [1.28, 8.42, 16.69], [3.7, 7.2, 16.66], [2.48, 4.76, 16.7], [0.08, 5.95, 16.72], [3.08, 9.01, 18.63], [4.28, 5.4, 18.62], [0.67, 10.24, 18.67], [-0.55, 7.82, 18.63], [1.85, 6.59, 18.67], [4.9, 9.66, 20.56], [2.47, 4.8, 20.58], [3.68, 7.24, 20.57], [1.24, 8.45, 20.57], [0.04, 6.0, 20.57], [3.05, 9.08, 22.49], [-0.59, 7.85, 22.5], [0.64, 4.2, 22.5], [4.28, 5.44, 22.5], [1.85, 6.65, 22.5], [4.87, 9.71, 24.39], [2.44, 4.85, 24.44], [3.64, 7.28, 24.44], [1.23, 8.48, 24.44], [0.02, 6.06, 24.44], [-0.52, 1.68, 14.8]]}, "run_times": ["search for forms and paths on the learned potential PET-MAD, 17 runs (107 to 140 atoms): 2 to 3,888 s each on 8 vCPUs (AMD EPYC, Intel Xeon).", "search for forms and paths on the learned potential PET-MAD, 2 runs (139 to 141 atoms): 3,950 to 5,237 s each on 16 vCPUs (AMD EPYC, Intel Xeon).", "force constants on the learned potential PET-MAD, from which DFT's optimiser starts, 26 runs (139 to 140 atoms): 47 to 260 s each on 8 vCPUs (AMD EPYC, Intel Xeon).", "r²SCAN relaxations of forms, paths and saddles in the DFT code, 28 runs (139 to 140 atoms): 26 to 150 s each on one H100.", "r²SCAN single point, with a search for lower electronic states, in the DFT code, 27 runs (107 to 140 atoms): 42 to 83 s each on one H100.", "PBEsol stresses of the perfect crystal, for its lattice, in the DFT code (1 atoms): 5 s on 16 vCPUs (AMD EPYC).", "PBEsol single point, with a search for lower electronic states, in the DFT code, 8 runs (139 to 140 atoms): 22 to 32 s each on one H100.", "RPBE stresses of the perfect crystal, for its lattice, in the DFT code (1 atoms): 5 s on 16 vCPUs (AMD EPYC).", "RPBE single point, with a search for lower electronic states, in the DFT code, 8 runs (139 to 140 atoms): 23 to 30 s each on one H100.", "r²SCAN single point, with a search for lower electronic states, in the DFT code, 2 runs (108 to 140 atoms): 49 to 59 s each on one H200.", "PBEsol single point, with a search for lower electronic states, in the DFT code (140 atoms): 21 s on one H200.", "RPBE single point, with a search for lower electronic states, in the DFT code (140 atoms): 24 s on one H200.", "r²SCAN relaxations of forms, paths and saddles in the DFT code, 6 runs (107 to 108 atoms): 319 to 1,277 s each on 8 vCPUs (AMD EPYC 9755, Intel Xeon).", "PBEsol single point, with a search for lower electronic states, in the DFT code, 4 runs (107 to 108 atoms): 190 to 259 s each on 8 vCPUs (AMD EPYC, AMD EPYC 9755).", "RPBE single point, with a search for lower electronic states, in the DFT code, 4 runs (107 to 108 atoms): 258 to 408 s each on 8 vCPUs (AMD EPYC, AMD EPYC 9755)."]}